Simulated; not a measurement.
{"formula": "Na3BP2", "space_group": "P2_1/c", "property": "point defect", "of": {"defect": "Gd on Na's site", "site": ["Na", "4e", 0.2417, 0.0676, 0.9761]}, "method": {"name": "r²SCAN supercell at one k-point, searched from several starting structures in PBEsol, relaxed in VASP, given its energies by single points in our DFT code, corrected for its size, and set against HSE06's band edges, with the 4f electrons of Gd held in the core, as many as Gd³⁺ has, but only in VASP", "program": "VASP 6.6.1 for the supercells' structures, with our DFT code for their energies, our DFT code for the band edges and the permittivity, and pydefect 0.10.1 for the correction", "known_error": "This sort of defect wasn't checked systematically, but donors' levels deeper than 0.1 eV were 0.4 eV from measured ones on average, and anion vacancies' 0.6 eV; any level at which the 4f shell of Gd gains or loses an electron is missing, and so is any charge that needs one; formation energies were 0.5 eV off for Schottky and Frenkel pairs, nearly all in halides, and a like calculation of neutral oxygen vacancies was 0.8 eV off. All those tests but the oxygen vacancies' had VASP's energies for the supercells, and not our DFT code's. The cells weren't relaxed again in our DFT code, which would usually change the energies only slightly. A capture's relaxation and emission peak are more sensitive to that."}, "notes": ["The remaining notes are on the crystal's structure and ground state.", "The gap in r²SCAN is typically 20 to 30% too narrow, by our tests."], "structure": {"cell": {"a": 6.97, "b": 9.227, "c": 9.112, "beta": 110.91}, "sites": [["Na", "4e", 0.2226, 0.0258, 0.3898], ["Na", "4e", 0.2417, 0.0676, 0.9761], ["Na", "4e", 0.2628, 0.7144, 0.1823], ["B", "4e", 0.226, 0.1715, 0.6821], ["P", "4e", 0.002, 0.7241, 0.3644], ["P", "4e", 0.4475, 0.0605, 0.732]], "relaxed_in": "r²SCAN", "starting_structure": "a measured one from the Crystallography Open Database"}, "values": {"host_band_gap_eV": 2.61, "stable_charges": [2, 1, 0, -1], "transition_levels": [{"charges": "+2/+1", "above_valence_band_eV": 1.12, "below_conduction_band_eV": 1.49}, {"charges": "+1/0", "above_valence_band_eV": 1.78, "below_conduction_band_eV": 0.83}, {"charges": "0/-1", "above_valence_band_eV": 2.24, "below_conduction_band_eV": 0.37}], "formation_energy_with_fermi_level_at_valence_band_top_eV": {"+2": -0.11, "+1": 1.01, "0": 2.79, "-1": 5.03, "-2": 7.7}, "formation_energy_with_fermi_level_in_mid_gap_eV": 2.32, "growth_for_these_energies": {"favours_the_defect": "most", "chemical_potentials_from_elements_at_0_K_eV": {"Gd": -2.88, "Na": -0.39}, "in_equilibrium_with": ["the phases into which the crystal would decompose, in its place", "solid BP from the Materials Project", "solid Na₃P from the Materials Project", "solid B₆P from the Materials Project", "solid GdP from the Materials Project"]}, "unpaired_electrons_outside_4f_shells": {"+2": 0, "+1": 1, "0": null, "-1": 1}, "capture_of_a_carrier": {"charge_before": 2, "captures": "electron", "zero_phonon_line_eV": 1.49, "relaxation_energy_eV": 0.44, "mean_phonon_energy_meV": 33, "huang_rhys_factor": null, "classical_barrier_to_nonradiative_capture_eV": null, "emission_peak_if_radiative_eV": 1.05, "emission_width_at_300_K_eV": 0.38}}, "ground_state": {"method": "r²SCAN", "program": "our DFT code", "energy_above_hull_meV_per_atom": 6, "magnetic_order": "none"}, "notes_on_the_results": {"notes": ["Charges from +2 to −2 were calculated, in a supercell of 72 atoms whose images lie 11.6 Å apart. There, at one mean-value k-point, away from Γ, VASP relaxed 22 defect structures with PBEsol, and then, with r²SCAN, the best at each charge that the defect held. A relaxation stops, often at its first step in the second functional, once it is predicted to gain under 4 meV more in the first or 8 meV in the second, and that gain is counted. One that runs out of steps may have up to 50 meV left. The size correction (after Kumagai and Oba) uses a static permittivity of 7.0 to 12.3 by axis. Of three sites it is on the one that is lowest at a charge of +2, by 0.14 and 0.29 eV in PBEsol. Its other charges were started only there, and on another site its levels may differ.", "Aligned by the mean electrostatic potential, HSE06's valence-band top lies 0.24 eV below r²SCAN's, and its conduction-band bottom 0.06 eV above r²SCAN's, whose gap is 2.31 eV with the supercell's settings. Unless it is said below, a deep level stays put while those edges move, so its depth changes by that edge's shift.", "The formation energies and levels are from single points in our DFT code with r²SCAN, at the same k-point, on the structures that VASP relaxed: the perfect cell's and the defect's at charges of +2, +1, 0, −1 and −2. The elements' energies are our DFT code's too, as the chemical potentials are. The structures, the spins, the orbitals that decide which states count and the relaxation that follows a capture are VASP's. So are r²SCAN's own gap and band edges above, and the energy by which the perfect crystal traps a carrier, which therefore compares only roughly with the energies here. In our DFT code, Gd's seven 4f electrons are in the valence, with their spins parallel to any others.", "At a charge of +2, it has 2 B at 2.72 to 3.00 Å, 5 P at 2.79 to 3.12 Å and 7 Na at 3.81 to 3.96 Å, where Na had 2 B at 2.81 to 3.08 Å, 4 P at 2.97 to 3.14 Å and 8 Na at 3.69 to 3.86 Å (of which 1 Na is now 3.97 Å away). At a charge of +1, with one unpaired electron and 86% of the atoms' spin on one Gd and one B, it has 2 B at 2.62 to 3.13 Å, 5 P at 2.84 to 3.04 Å and 6 Na at 3.72 to 3.95 Å, where Na had 2 B at 2.81 to 3.08 Å, 4 P at 2.97 to 3.14 Å and 8 Na at 3.69 to 3.86 Å (of which 2 Na are now 4.02 to 4.14 Å away), and lies 0.3 Å off the site. At a charge of 0, it has 5 P at 2.68 to 3.21 Å, 2 B at 2.73 to 2.83 Å and 3 Na at 3.51 to 3.87 Å, where Na had 2 B at 2.81 to 3.08 Å, 4 P at 2.97 to 3.14 Å and 8 Na at 3.69 to 3.86 Å (of which 5 Na are now 4.00 to 4.45 Å away and 1 P is now 4.17 Å away), and lies 0.8 Å off the site, and one P atom has moved 0.7 Å towards the defect's site. At a charge of −1, with one unpaired electron and 75% of the atoms' spin on one B and one Gd, it has 5 P at 2.76 to 3.11 Å, 2 B at 2.77 to 2.82 Å and 2 Na at 3.43 to 3.66 Å, where Na had 2 B at 2.81 to 3.08 Å, 4 P at 2.97 to 3.14 Å and 8 Na at 3.69 to 3.86 Å (of which 6 Na are now 3.93 to 4.46 Å away and 1 P is now 4.23 Å away), and lies 0.9 Å off the site, and one P atom has moved 0.8 Å towards the defect's site.", "At a charge of −2 it or the atoms near it can rearrange, but the best such structure that was found misses being stable by 0.06 eV where it comes nearest: it has 2 B at 2.63 to 2.76 Å, 4 P at 2.77 to 3.06 Å and 6 Na at 3.55 to 3.86 Å, where Na had 2 B at 2.81 to 3.08 Å, 4 P at 2.97 to 3.14 Å and 8 Na at 3.69 to 3.86 Å (of which 2 Na are now 4.15 to 4.20 Å away and 1 P is now 3.24 Å away), and lies 0.4 Å off the site.", "These energies put the crystal 6 meV per atom above its competing phases of other formulas, which is within the functional's error, so it is taken as level with them, which narrows the chemical potentials' range or fixes them.", "At a charge of +2 the defect can capture an electron from the conduction-band bottom, which frees 1.49 eV. The atoms then move, by 3.3 amu^½ Å in mass-weighted distance, and give 0.44 eV to phonons, so the emission peaks at 1.05 eV. Of that relaxation, 0.20 eV is the correction for the cell's size, mostly for the ions' polarisation beyond it. The motion and its forces are only those within the cell. By the forces that set off that motion, the phonons' mean energy is 33 meV. That makes the band 0.28 eV wide at half its height in the cold, and 0.38 eV at 300 K. The classical barrier to capture and the Huang–Rhys factor are too sensitive to the small forces that were left on the initial structure to be given. Any error in HSE06's gap passes into these energies. Stiff modes rule the phonons' mean energy, so a Huang–Rhys factor made from it would be a lower bound. This isn't the light of a transition within Gd's own d or f shells, which wasn't calculated. The electron is taken from its band's edge, though by this method it first traps itself in this crystal, by perhaps 0.22 eV, which would lower the zero-phonon line by as much. In our tests in GaN, this method's emission peaks were 0.15 to 0.9 eV too low.", "The spin isn't settled, since with two unpaired electrons the charge of 0 lies only about 0.06 eV higher than with none. In VASP the 4f electrons of Gd are held in the core, so any band edge, level or trapping that they would bring is left out.", "With the Fermi level less than 0.05 eV above the valence-band top its energy is below zero, so it would form until it had pushed the Fermi level back.", "By this method, the last electron at a charge of −1 is bound hardly more deeply, if at all, than one that traps itself in the perfect crystal, which gains perhaps 0.22 eV with its self-interaction avoided. So it may belong or pass to the host, and that charge may not be stable. Each charge's spin was chosen at a k-point that splits degenerate levels, and in PBEsol unless another came close there, so a higher one may be the true one. Only the nearest neighbours are listed, so longer bonds may be left out. HSE06 often makes so wide a gap too narrow, by a few tenths of an eV or, in the widest, by over 2 eV, so levels may lie further from one edge or both than is given, and one just inside the true gap may be missed. The edges' error also passes into the formation energies of charged states, and of those with a shallow or localised carrier.", "The remaining notes are on the crystal's structure and ground state.", "An estimate puts this formula's other structure higher. It rests on a stored DFT result in our DFT code's r²SCAN+rVV10, shifted by a fit to the scale of our DFT code's r²SCAN. Only the shift depends on a structure that a learned potential relaxed."]}, "run_times": {"this_property": ["Our DFT code, r²SCAN single point (24 atoms, 20 k-points): 23 s on 4 vCPUs (AMD EPYC 7R43).", "Our DFT code, HSE06 single point with band energies (24 atoms, 20 k-points, bands at 4 k-points): 3.0 min on 32 vCPUs (Intel Xeon).", "Our DFT code, r²SCAN single point with band energies (24 atoms, 40 k-points, bands at 4 k-points): 9 s on 16 vCPUs (AMD EPYC).", "Our DFT code, r²SCAN DFPT Γ-point phonons, permittivity and Born charges with their ground state (24 atoms, 24 k-points, further k-points of its own for the field's response): 60 s on 16 vCPUs (AMD EPYC).", "pydefect, finite-size charge corrections, 22 runs: 2 to 3 s each on 4 vCPUs, summing to 47 s.", "Our DFT code, r²SCAN single point, 6 runs (72 atoms, 1 k-point): from 20 s to 98 s (spin-polarised, charged cell) on 4 vCPUs (Intel Xeon), summing to 7.0 min.", "Its runs, timed or not, include those on the perfect crystal, and any on an element, but not those behind its hull of competing phases."]}}